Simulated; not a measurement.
{"formula": "Pr2PuN4", "space_group": "Pbam", "property": "magnetic ground state among collinear orders", "method": {"name": "r²SCAN", "program": "our DFT code", "known_error": "On compounds of Ce, Yb and the actinides in our tests, it told rightly whether a magnet has a net moment or is an antiferromagnet in 29 of 41, and gave moments to 30 of 43 that have no magnetic order."}, "notes": ["The moments are spins alone, and a site's is that within a sphere whose radius is about 0.4 of its atom's shortest bond.", "A label such as N1 counts that element's sites, in the structure's order.", "The values with spin–orbit coupling rest on a further run, with no atom moved and the spins started along c. All the others leave it out. That run, and the one without it on the same k-points, are VASP's in r²SCAN, since our DFT code can't add it with our PAW files that hold 4f electrons in the core. VASP's hold them there too. A small change in an actinide's spin doesn't show that the coupling matters little.", "Pr is calculated as trivalent, with its 4f electrons held in the core, so their moment and levels are left out. Its PAW file is pslibrary's, regenerated with an added f projector that was set by agreement with VASP.", "A partly filled 5f shell has several states in r²SCAN, and a calculation can end in one that is up to 0.1 eV per atom above the lowest, with another gap and another ranking of the magnetic orders.", "The moments on plutonium are the spins alone, without the orbital moment, which opposes the spin and is usually as large or larger. The real moments on plutonium, and their order, may be quite different, or they may vanish.", "r²SCAN puts the filled 5f levels of plutonium too high and the empty ones too low, so the real gap may be much wider than r²SCAN's.", "With spin–orbit coupling a gap in r²SCAN is usually too narrow, so it needn't be nearer the real one than the gap without.", "The ground state's values with spin–orbit coupling are our DFT code's without it, plus the changes that VASP finds in r²SCAN, since our DFT code can't add it with our PAW files that hold 4f electrons in the core."], "caution": "Some of these results are doubtful; see the notes after them.", "structure": {"cell": {"a": 6.105, "b": 9.852, "c": 3.63}, "sites": [["Pr", "4g", 0.0735, 0.323, 0], ["Pu", "2b", 0, 0, 0.5], ["N", "4g", 0.226, 0.0501, 0], ["N", "4h", 0.129, 0.817, 0.5]], "relaxed_in": "r²SCAN", "starting_structure": "a calculated one from the Alexandria database"}, "values": {"magnetic_order_without_4f_moments": "antiferromagnetic", "kind_of_order_is_decided_in_this_method": true, "net_moment_without_4f_moments_μB_per_formula_unit": 0.0, "site_moments_without_4f_moments_μB": {"Pu": [2.04, -2.04], "N1": [0.12, -0.12], "N2": [0.11, -0.11]}, "with_spin_orbit": {"sizes_of_spin_moments_without_4f_moments_μB": {"Pu": 1.86}}, "without_it_on_the_same_k_points": {"sizes_of_spin_moments_without_4f_moments_μB": {"Pu": 2.02}}, "list_of_orders": [{"order": "the ground state's order (spins opposed in none of the Pu–Pu pairs at 3.63 Å, half at 5.80 Å and all at 6.10 Å)", "energy_meV_per_magnetic_atom": -2.2}, {"order": "spins opposed in none of the Pu–Pu pairs at 3.63 Å, all at 5.80 Å and none at 6.10 Å", "energy_meV_per_magnetic_atom": -1.0}, {"order": "spins opposed in none of the Pu–Pu pairs at 3.63 Å, half at 5.80 Å and none at 6.10 Å", "energy_meV_per_magnetic_atom": -0.5}, {"order": "parallel spins", "energy_meV_per_magnetic_atom": 0}, {"order": "spins opposed in all of the Pu–Pu pairs at 3.63 Å, half at 5.80 Å and all at 6.10 Å", "energy_meV_per_magnetic_atom": 55}]}, "ground_state": {"method": "r²SCAN", "program": "our DFT code", "energy_above_hull_meV_per_atom": 0}, "notes_on_the_results": {"notes": ["By their coarse meshes of k-points, the list's energies can be several meV off.", "Spins are parallel out to 3.63 Å, and opposed in half of the Pu–Pu pairs at 5.80 Å and in all at 6.10 Å. The spins form (100) layers 3.1 Å apart, two up and two down.", "This is the lowest state found from ten collinear starts. The list's distances and energies, per Pu, are from rougher runs with fewer k-points, on the structure relaxed from parallel spins. With the full k-points, and relaxed only where that promised a gain, this state lies 2.1 meV per Pu below parallel spins. Relaxing this order promised next to no gain, so its structure is the one to which the parallel start relaxed. The list leaves out further states, from +29 up.", "The ground state's band edges weren't searched for again with spin–orbit coupling, so its gap with that may be too wide."]}}